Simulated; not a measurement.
{"material": "amorphous Si₇₉B₂₁ oxynitride with 40% N", "nominal_atomic_percent": {"B": 8.14, "N": 24.49, "O": 36.74, "Si": 30.63}, "how_its_cells_were_made": "The learned potential PET-MAD-S 1.6 cooled 6 melts of about 98 atoms (starting temperature 3800 to 4400 K) at 110 to 120 K/ps, with its pressure corrected to DFT's, to 45% of their starting temperature, and then to 300 K in a few ps. VASP, in r²SCAN+rVV10 without spin, then relaxed each glass's atoms and volume at 0 K. Springs kept the hot anions from pairing. So fast a quench leaves more disorder than a real glass has, and the composition may really crystallise or unmix.", "cell": "Number 4 of 6. One cell's values scatter about the glass's.", "atoms_in_the_cell": {"B": 8, "N": 24, "O": 36, "Si": 30}, "structure": {"method": "A learned potential's quench, last relaxed in r²SCAN+rVV10 by our DFT code.", "cubic_cell_side_angstrom": 10.675, "positions_angstrom": {"B": [[9.87, 7.8, 1.6], [7.16, 8.5, 9.34], [10.58, 0.18, 8.99], [7.98, 2.03, 1.13], [4.64, 5.48, 2.04], [4.02, 1.5, 9.21], [0.83, 7.02, 6.65], [3.89, 7.06, 3.88]], "N": [[4.73, 0.3, 9.73], [0.42, 8.1, 7.55], [4.0, 5.73, 3.29], [5.06, 6.58, 1.19], [4.77, 6.79, 6.94], [3.7, 5.78, 9.27], [4.24, 2.81, 9.84], [2.66, 10.34, 1.03], [9.5, 10.43, 7.9], [6.54, 2.19, 0.88], [5.56, 9.73, 1.33], [9.08, 2.96, 1.18], [1.24, 1.54, 1.38], [1.07, 5.8, 3.05], [6.07, 9.03, 8.25], [1.6, 2.21, 5.98], [2.07, 4.34, 5.03], [8.42, 7.9, 8.71], [1.24, 10.16, 9.28], [9.64, 7.47, 3.0], [3.16, 8.34, 8.02], [8.09, 0.6, 1.47], [10.13, 0.35, 10.37], [0.39, 4.34, 0.83]], "O": [[8.01, 7.45, 5.13], [4.21, 9.44, 6.01], [4.47, 8.19, 3.53], [9.17, 8.82, 1.0], [4.63, 4.22, 1.47], [8.99, 5.89, 7.18], [6.84, 5.22, 5.89], [3.24, 1.34, 8.09], [3.88, 8.33, 10.44], [6.77, 7.78, 10.47], [8.92, 5.49, 10.03], [0.07, 7.08, 0.85], [1.72, 10.3, 6.74], [0.2, 4.11, 7.19], [6.94, 1.05, 8.12], [8.42, 9.72, 3.76], [4.31, 1.55, 1.61], [6.49, 1.04, 3.36], [7.8, 0.53, 5.74], [9.59, 3.22, 9.33], [0.28, 6.9, 5.43], [7.04, 7.73, 2.56], [8.99, 2.28, 7.04], [1.86, 6.18, 7.09], [7.54, 9.96, 9.89], [2.58, 3.83, 7.94], [3.53, 10.6, 3.57], [6.79, 5.75, 8.5], [6.06, 9.63, 4.57], [2.83, 7.03, 4.76], [2.74, 2.21, 3.41], [0.26, 2.92, 3.43], [9.27, 5.27, 4.57], [2.47, 6.25, 0.82], [5.04, 4.16, 7.56], [0.56, 1.6, 8.25]], "Si": [[6.09, 7.99, 1.28], [8.29, 0.85, 7.21], [10.42, 6.32, 3.99], [6.2, 10.56, 8.97], [1.62, 2.78, 4.36], [10.18, 2.87, 7.92], [1.88, 1.15, 7.22], [2.46, 5.59, 4.03], [8.19, 8.13, 3.63], [9.58, 4.12, 10.66], [1.19, 0.21, 0.25], [4.97, 2.81, 0.77], [3.28, 6.67, 7.84], [8.28, 5.92, 5.69], [9.6, 8.76, 7.92], [0.12, 2.81, 1.78], [8.33, 6.17, 8.67], [1.75, 9.22, 7.97], [4.13, 9.85, 0.31], [7.24, 10.67, 4.35], [1.7, 3.88, 6.6], [1.02, 5.84, 1.34], [4.74, 8.52, 7.26], [4.46, 9.59, 4.39], [5.87, 5.5, 7.18], [3.8, 6.73, 0.05], [8.81, 10.27, 0.38], [6.35, 0.62, 1.76], [2.88, 0.96, 2.3], [3.93, 4.13, 8.77]]}}, "density": {"method": "The volume that VASP's r²SCAN+rVV10 gave after the learned potential's quench.", "known_error": "It was 4% from the measured density (root mean square) in 45 oxide glasses and dense films.", "g_per_cm3": 2.51}, "thermal_conductivity": {"method": "Calculated by the harmonic theory of Allen and Feldman, in r²SCAN+rVV10 without spin, by our plane-wave PAW DFT code. That relaxed the cell's atoms again at its volume, to 0.003 eV/Å, and found its force constants by perturbation theory, at 500 eV and Γ. They were interpolated to 4×4×4 wavevectors, with the long-ranged forces of the Born charges. A mode's diffusivity sums its couplings to the others by the heat flux, and we gave that sum's delta function a Gaussian's standard deviation of 1.8 meV, which is four spacings of the lower half of the modes. The modes have Bose–Einstein statistics, and the structure is frozen at every temperature. Anharmonicity, the long free paths of sound waves, any electrons' heat and a film's interfaces are left out.", "known_error": "It usually reads low, and it failed its check on films. For about 55 bulk oxide glasses at room temperature, it gave a median 0.8 of the measured value, and 0.65 to 1.1 for eight in ten. About a quarter of those were measured as diffusivities, which we multiplied by our own heat capacities. For 19 oxide and nitride films the median was 0.8 too, but that range was 0.5 to 1.6, and it predicted the changes between one laboratory's films no better than assuming none. In–Zn and In–Ga–Zn oxides read 0.45 to 0.75, and no oxide of Hf or Zr could be checked. Other temperatures are nearly unchecked, and the cold values can be much lower still, as Si₃N₄'s was at 100 K.", "at_300_k_w_per_m_k": 1.09, "along_x_y_and_z_at_300_k_w_per_m_k": [1.04, 1.02, 1.2], "by_temperature_w_per_m_k": {"100 K": 0.438, "150 K": 0.672, "200 K": 0.85, "250 K": 0.983, "300 K": 1.09, "400 K": 1.23, "500 K": 1.32, "600 K": 1.38}}, "dielectric_response": {"method": "Perturbation theory in r²SCAN+rVV10 by our DFT code, on a shifted 2×2×2 mesh, with the ions' part from the harmonic modes at Γ. One soft mode can dominate that part in a cell.", "known_error": "These weren't themselves checked against measurements. In 356 oxide cells both constants were a median 2% above those of a method in VASP, whose static constant erred by about 25% against measured oxides. That one was 1.6 to 1.8 times too high for five of nine films with much La or Zr, and only 0.4 to 0.6 of the four highest measured constants, those of Nb₂O₅, SrTa₂O₆, LaLuO₃ and a bismuth borate.", "electronic_dielectric_constant": 2.85, "static_dielectric_constant": 5.73, "mean_born_charges_e": {"B": 2.21, "N": -2.1, "O": -1.8, "Si": 3.25}}, "run_times": ["r²SCAN+rVV10 relaxation, perturbation theory with a field and Allen–Feldman sums in our DFT code (98 atoms): 354 s on 16 vCPUs (AMD EPYC)."]}